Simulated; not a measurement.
{"formula": "WSe2", "space_group": "P6_3mc", "property": "Seebeck coefficient against doping and temperature", "of": {"carriers": "electrons"}, "method": {"name": "Boltzmann equation at a constant relaxation time, on r²SCAN's bands with spin–orbit coupling and without rVV10", "program": "The DFT code and BoltzTraP2 26.3.1", "known_error": "In our only tests with gaps over 1 eV in r²SCAN, on three oxides and TiCoSb, whose gaps reach 2.2 eV, it fell short of all 14 measured coefficients, typically by a third. Our checks add no k-points between the lines that a note describes, so a value can occasionally be off by several times what they show, above all where many bands cross near an edge, as in a supercell."}, "notes": ["Each mass is that of one parabolic band with as many electrons and the same conductivity or Seebeck coefficient. Those are of the electrons alone, and count the undoped crystal's own among them.", "The values without an axis are for grains of all orientations side by side.", "While one sign of carrier conducts, the coefficient depends on how the relaxation time changes with energy, and not on its length. The second set of values has scattering in proportion to the density of states, which in doped crystals missed measurements by more, nearly always falling short, and sometimes had the wrong sign.", "Doping only moves the Fermi level in the static crystal's bands, which is crude at 10²¹ per cm³. Phonon drag and polarons are left out, and whether the crystal can be so doped or so heated isn't calculated.", "The remaining notes are on the crystal's structure and ground state.", "The gap in r²SCAN+rVV10 is typically 20 to 30% too narrow, by our tests."], "caution": "Some of these results are doubtful; see the notes after them.", "structure": {"cell": {"a": 3.303, "c": 26.5}, "sites": [["W", "2b", "1/3", "2/3", 0], ["W", "2b", "1/3", "2/3", 0.2517], ["Se", "2a", 0, 0, 0.0628], ["Se", "2a", 0, 0, 0.4372], ["Se", "2b", "1/3", "2/3", 0.6889], ["Se", "2b", "1/3", "2/3", 0.8145]], "relaxed_in": "r²SCAN+rVV10", "starting_structure": "a calculated one from the Open Quantum Materials Database"}, "values": {"net_doping_per_cm3": [1e+18, 1e+19, 1e+20, 1e+21], "seebeck_coefficient_microvolt_per_K": {"300 K": [-571, -374, -186, -70], "600 K": [-674, -476, -284, -129], "900 K": [-683, -541, -346, -169]}, "seebeck_coefficient_with_scattering_by_density_of_states_microvolt_per_K": {"300 K": [-520, -324, -144, -25], "600 K": [-612, -414, -221, -62], "900 K": [-542, -467, -273, -99]}, "seebeck_coefficient_by_axis_microvolt_per_K": {"a": {"300 K": [-583, -385, -197, -67], "600 K": [-680, -482, -288, -124], "900 K": [-686, -540, -345, -165]}, "c": {"300 K": [-529, -332, -139, null], "600 K": [-643, -446, -258, null], "900 K": [null, null, null, null]}}, "conductivity_over_relaxation_time_1e18_per_ohm_m_s": {"300 K": [0.041, 0.41, 3.9, 32], "600 K": [0.035, 0.35, 3.5, 31], "900 K": [0.034, 0.32, 3.2, 29]}, "conductivity_over_relaxation_time_by_axis_1e18_per_ohm_m_s": {"a": {"300 K": [0.048, 0.48, 4.7, 43], "600 K": [0.045, 0.45, 4.4, 41], "900 K": [0.044, 0.41, 4.1, 38]}, "c": {"300 K": [0.027, 0.26, 2.2, null], "600 K": [0.016, 0.16, 1.5, null], "900 K": [null, null, null, null]}}, "undoped_seebeck_coefficient_microvolt_per_K": {"600 K": null, "900 K": null}, "undoped_seebeck_coefficient_with_scattering_by_density_of_states_microvolt_per_K": {"600 K": 464, "900 K": 318}, "undoped_seebeck_coefficient_by_axis_microvolt_per_K": {"a": {"600 K": null, "900 K": null}, "c": {"600 K": null, "900 K": null}}, "undoped_conductivity_over_relaxation_time_1e18_per_ohm_m_s": {"600 K": 0.00016, "900 K": 0.012}, "undoped_conductivity_over_relaxation_time_by_axis_1e18_per_ohm_m_s": {"a": {"600 K": 0.0002, "900 K": 0.015}, "c": {"600 K": null, "900 K": null}}, "undoped_carriers_of_each_sign_per_cm3": {"600 K": 2400000000000000.0, "900 K": 1.8e+17}, "fermi_level_above_the_conduction_band_bottom_eV": {"300 K": [-0.11, -0.05, 0.02, 0.17], "600 K": [-0.27, -0.16, -0.03, 0.15], "900 K": [-0.47, -0.29, -0.11, 0.11]}, "conductivity_mass_in_electron_masses": {"300 K": [0.69, 0.69, 0.73, 0.88], "600 K": [0.8, 0.8, 0.81, 0.9], "900 K": [0.88, 0.88, 0.89, 0.96]}, "seebeck_mass_in_electron_masses": {"300 K": [1.8, 1.8, 1.8, 2.4], "600 K": [2.0, 2.0, 2.1, 2.5], "900 K": [2.2, 2.2, 2.3, 2.4]}, "highest_power_factor_over_relaxation_time_1e10_W_per_m_K2_s": {"300 K": 15, "600 K": 52, "900 K": 84}, "doping_at_that_power_factor_per_cm3": {"300 K": 1e+21, "600 K": 1e+21, "900 K": 1e+21}, "seebeck_coefficient_at_that_power_factor_microvolt_per_K": {"300 K": -70, "600 K": -129, "900 K": -169}, "with_a_coefficient_of_at_least_100_microvolt_per_K": {"highest_power_factor_over_relaxation_time_1e10_W_per_m_K2_s": {"300 K": 14}, "doping_at_that_power_factor_per_cm3": {"300 K": 2e+20}, "seebeck_coefficient_at_that_power_factor_microvolt_per_K": {"300 K": -145}}, "gap_of_these_bands_eV": 1.12}, "ground_state": {"method": "r²SCAN+rVV10", "program": "dft", "energy_above_hull_meV_per_atom": 5, "magnetic_order": "none"}, "notes_on_the_results": {"notes": ["The undoped crystal's own electrons and holes change the coefficient by 10 μV/K or more up to 10¹⁸ per cm³ at 900 K, and the second set's often at heavier doping and lower temperature too. Those values hang on the gap, and on giving electrons and holes the same relaxation time. r²SCAN usually makes a gap too narrow. HSE06 gives these bands a gap of 1.46 eV.", "The bands have a gap of 1.12 eV, against a gap of 1.21 eV without spin–orbit coupling.", "The sums count the calculated bands' states within 1.2 eV of the band edges, with BoltzTraP2's limit on the Fermi function's argument (fd._FD_XMAX) set to 60. For the second set, our script finds the mean squared velocity at each energy in bins of 0.005 meV, on up to eight randomly shifted k-meshes.", "BoltzTraP2 interpolated the bands from 236 k-points that symmetry leaves distinct, and misses further points near the edges by about 3 meV. The crystal's lattice planes lie up to 26.5 Å apart, so each k-point near a band edge was put on a line of 16 across the zone, at right angles to those planes. As a check, the sums were repeated with lines of half as many, and with a Fourier series that is smoother from one line to the next, each time with other random shifts. That changes the given tables of Seebeck coefficients and conductivities by 5% or less, with a coefficient's size taken as at least 86 μV/K and at most 500. Any that it changes by over 5%, or doesn't give, is null, as is an axis's coefficient wherever its conductivity is. So is any mass or power factor that rests on one, or itself changes by over 10%, or whose best doping isn't settled.", "The undoped values hang on the gap, and the coefficient above all on the assumption that electrons and holes have the same relaxation time. At 600 K they hold only for a perfect crystal, since a real one's defects can outnumber so few carriers. At 300 K so few carriers cross the gap that they aren't given.", "The highest power factor is sought among the dopings of 10¹⁷ to 10²¹ per cm³ that give the coefficient the carriers' own sign, and leave the Fermi level within 0.5 eV of the gap. At 300, 600 and 900 K it is still rising at one of those limits. At 300 K its coefficient is under 100 μV/K in size, so the carriers' own conduction of heat would leave a poor thermoelectric.", "The remaining notes are on the crystal's structure and ground state.", "The crystal lies 5 meV per atom above another structure of this formula, a measured one (COD 9012193) in space group P6_3/mmc."]}, "run_times": {"this_property": ["r²SCAN single point, 2 runs (12 atoms): 11 s (49 k-points) and 26 s (242 k-points) on 4 vCPUs (AMD EPYC).", "r²SCAN single point with band energies, 2 runs (12 atoms, 49 k-points): 17 s (bands at 18 k-points) and 21 s (bands at 47 k-points) on 4 vCPUs (AMD EPYC).", "r²SCAN+SOC single point with band energies, 3 runs (12 atoms, 49 k-points): from 13 s (bands at 10 k-points) to 46 s (bands at 64 k-points) on 16 vCPUs (AMD EPYC), summing to 83 s.", "r²SCAN+SOC single point with band energies (12 atoms, 49 k-points, bands at 176 k-points): 2.1 min on 16 vCPUs (Intel Xeon).", "BoltzTraP2, band interpolation and Boltzmann transport, 3 runs (12 atoms, 26 bands): from 49 s (132 irreducible k-points) to 1.9 min (236 irreducible k-points) on 4 vCPUs (Intel Xeon), summing to 4.5 min.", "Together these used 78 vCPU-minutes."]}}